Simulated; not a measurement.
{"formula": "Pd3AgAu2", "space_group": "Cmmm", "property": "Mössbauer parameters", "of": {"nucleus": "197Au"}, "method": {"name": "r²SCAN", "program": "dft", "known_error": "Those of linear gold(I) were 11 to 38% too small, and those of square-planar gold(III) up to 1.9 mm/s off, most of all where the measured one is near zero."}, "notes": ["Spin–orbit coupling is left out, which can move the gradients at and beside Au. In our tests it moved some heavy elements' by next to nothing, and Bi's in Bi₂Se₃ by over half."], "caution": "Some of these results are doubtful; see the notes after them.", "values": {"sites": {"Au1": {"isomer_shift_mm_per_s": null, "quadrupole_splitting_mm_per_s": -0.4, "Vzz_1e21_V_per_m2": -3.71, "asymmetry": 0.19, "Vzz_axis": "along c"}, "Au2": {"isomer_shift_mm_per_s": null, "quadrupole_splitting_mm_per_s": -0.12, "Vzz_1e21_V_per_m2": -1.09, "asymmetry": 0.2, "Vzz_axis": "along c"}, "Au3": {"isomer_shift_mm_per_s": null, "quadrupole_splitting_mm_per_s": -0.08, "Vzz_1e21_V_per_m2": -0.75, "asymmetry": 0.12, "Vzz_axis": "along c"}}}, "structure": {"cell": {"a": 4.009, "b": 12.002, "c": 8.029}, "sites": [["Pd", "4k", 0, 0, 0.2492], ["Pd", "8n", 0, 0.3336, 0.2492], ["Ag", "4i", 0, 0.1671, 0], ["Au", "2b", 0.5, 0, 0], ["Au", "2c", 0.5, 0, 0.5], ["Au", "4j", 0, 0.1669, 0.5]], "relaxed_in": "r²SCAN", "starting_structure": "a calculated one from the Alexandria database"}, "ground_state": {"method": "r²SCAN", "program": "dft", "energy_above_hull_meV_per_atom": 18, "magnetic_order": "none"}, "notes_on_the_results": {"notes": ["The parameters are for atoms at rest. Velocities are for the γ ray of 77.3 keV. The splitting has the sign of eQVzz, for the ground level's tabulated quadrupole moment Q of +547 mb (Stone, IAEA, INDC(NDS)-0833, 2021). A site's number counts its element's sites in the structure's order.", "At Au1 the isomer shift comes out as +0.99 mm/s.", "At Au2 the isomer shift comes out as +0.27 mm/s.", "At Au3 the isomer shift comes out as +0.27 mm/s.", "At Au3, a coarser mesh of k-points changes the quadrupole splitting by 0.01 mm/s.", "By Löwdin's projections in the DFT code, Au1's d orbitals hold 9.74 electrons, and dxy + dx²−y² − (dxz + dyz)/2 − dz² is 0.00, with z along the axis of Vzz; Au2's d orbitals hold 9.73 electrons, and dxy + dx²−y² − (dxz + dyz)/2 − dz² is −0.01, with z along the axis of Vzz; Au3's d orbitals hold 9.73 electrons, and dxy + dx²−y² − (dxz + dyz)/2 − dz² is −0.01, with z along the axis of Vzz. These counts move charge from anions to cations, so they compare only between sites with like neighbours, and to about 0.03 electron. A positive imbalance makes Vzz more positive, but uneven p orbitals, which aren't counted, often outweigh it.", "The isomer shift is against a source in Pt, from the density at the nucleus by a straight line that is fitted to the measured shifts of 12 sites. It misses those by nearly a fifth of their range, so the shift isn't given as a value."]}, "run_times": {"this_property": ["r²SCAN single point with electric field gradients (12 atoms, 960 k-points): 1.9 min on 4 vCPUs (Intel Xeon).", "r²SCAN single point with electric field gradients on a coarser k-mesh as a check (12 atoms, 432 k-points): 84 s on 4 vCPUs (Intel Xeon).", "r²SCAN single point (12 atoms, 432 k-points): 37 s on 4 vCPUs (AMD EPYC).", "Together these used 15 vCPU-minutes."]}}